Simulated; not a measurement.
{"formula": "BiCuOSe", "space_group": "P4/nmm", "property": "relaxed structure and ground state", "method": {"name": "r²SCAN+D4", "program": "dft", "in_general": "The crystal is relaxed with density functional theory in a plane-wave PAW code, using r²SCAN+D4, with spin. That is r²SCAN, a meta-GGA functional, with the D4 correction for dispersion forces. DFT starts from a learned potential's guess (PET-MAD or PET-OMat) where that lies near the starting structure, and from the starting structure too where the guess goes far. A few collinear magnetic orders are tried wherever a moment survives, and the relaxation keeps the starting symmetry unless such an order lowers it. All this is at 0 K, for perfectly ordered crystals, without zero-point energy, spin–orbit coupling or a Hubbard U. D4 adds an attraction between pairs of atoms, whose strength goes by their elements, their numbers of neighbours and their estimated charges, and a term for triples. For many elements the pairs' strength can change abruptly with the number of neighbours, which put steps of up to 40 meV per atom in the energies of their measured crystals as we scaled the cells. Such steps turned up with Be, Na, Mg, K, Ca, Cr, Mn, Fe, Co, Ni, Rb, Sr, Tc, Ru, Pd, In, Sn, Cs, Ba, Eu, Re, Os, Tl and Pb, though seldom with some of them. Smaller ones, of up to about 7 meV per atom, also turned up with some of the other elements, most often Mo and W.", "caveats": ["Spin–orbit coupling, which is left out, may narrow or close this gap. In our tests on 266 insulators with bismuth, pooled over methods from PBE and r²SCAN to hybrids and G₀W₀, it took 0.45 eV off the gap in the median, and up to 1.7."]}, "values": {"volume_Å3_per_atom": 17.08, "density_g_per_cm3": 8.93, "formation_energy_eV_per_atom": -0.753, "band_gap_eV": 0.6, "least_direct_gap_eV": 0.7, "magnetic_order": "none"}, "structure": {"origin_choice": 2, "cell": {"a": 3.904, "c": 8.967}, "sites": [["Bi", "2c", 0.25, 0.25, 0.3602], ["Cu", "2a", 0.75, 0.25, 0], ["O", "2b", 0.75, 0.25, 0.5], ["Se", "2c", 0.25, 0.25, 0.8269]], "relaxed_in": "r²SCAN+D4", "starting_structure": "a calculated one from the Materials Project", "before_relaxation": {"space_group": "P4/nmm", "origin_choice": 2, "cell": {"a": 3.95, "c": 9.068}, "sites": [["Bi", "2c", 0.25, 0.25, 0.3602], ["Cu", "2a", 0.75, 0.25, 0], ["O", "2b", 0.75, 0.25, 0.5], ["Se", "2c", 0.25, 0.25, 0.8272]]}}, "notes_on_the_results": {"notes": ["Relaxed BiCuOSe: space group P4/nmm, 8 atoms in the primitive cell, 17.08 Å³ per atom, 8.93 g/cm³", "Neighbours: Bi has 4 O at 2.32 Å and 4 Se at 3.23 Å. Cu has 4 Se at 2.49 Å and 4 Cu at 2.76 Å [CuSe₄ tetrahedron, angles 103 to 113°]. O has 4 Bi at 2.32 Å. Se has 4 Cu at 2.49 Å and 4 Bi at 3.23 Å. The shortest Bi–Bi distance is 3.73 Å and Bi–Cu 3.77 Å.", "Formation energy: −0.753 eV per atom, from rhombohedral Bi (space group R-3m), fcc Cu (space group Fm-3m), O₂ molecules and trigonal Se (space group P3_121).", "Magnetism: no moments survive from a start with parallel spins.", "Band gap (r²SCAN+D4): 0.60 eV, indirect, from a point near k = (0.19, 0.17, 0.01) to Z. The least direct gap is 0.70 eV, at Z. Spin–orbit coupling, which is left out, may narrow or close this gap. In our tests on 266 insulators with bismuth, pooled over methods from PBE and r²SCAN to hybrids and G₀W₀, it took 0.45 eV off the gap in the median, and up to 1.7. Here k is in the reciprocal axes of the conventional cell."]}, "run_times": {"this_calculation": ["r²SCAN+D4 single point, 2 runs (8 atoms): 8 s (64 k-points, spin-polarised) and 13 s (512 k-points) on 4 vCPUs (AMD EPYC).", "r²SCAN+D4 relaxation, 2 runs (8 atoms): 15 s (128 k-points, 6 steps) and 21 s (294 k-points, 5 steps) on 4 vCPUs (AMD EPYC).", "r²SCAN+D4 single point with band energies, 3 runs (8 atoms, 192 k-points): from 8 s (bands at 15 k-points) to 15 s (bands at 102 k-points) on 4 vCPUs (AMD EPYC), summing to 33 s.", "Together these used 6.0 vCPU-minutes."]}}